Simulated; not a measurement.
{"formula": "CoV2S4", "space_group": "C2/m", "property": "phonon-limited electrical resistivity", "method": {"name": "An attempt at harmonic phonons and their coupling to the electrons by linear response in r²SCAN, without spin–orbit coupling, and then at the Boltzmann equation, whose result our own script scales to the converged plasma energy", "program": "dft", "known_error": "In our tests it gave 0.35 to 1.6 times the measured resistivities of 37 compounds, and typically 0.85 times."}, "notes": ["The DFT code relaxed the crystal again in r²SCAN, where its volume is 11.4% smaller, its cell's proportions change by 6% and its atoms move by up to 0.13 Å. Linear response gave its harmonic phonons and their coupling to the electrons, on a mesh that stands for a supercell 13 Å wide. The electrons' smearing of 0.4 eV, with which the phonons were calculated, can hide a weak charge-density wave. For the sums over the Fermi surface, the phonons and their coupling were interpolated onto a much denser mesh.", "Spin fluctuations are left out, and if they are strong here they would add to the resistivity.", "The remaining notes are on the crystal's structure and ground state.", "r²SCAN can give a metal moments that are too large, or that the real one lacks, and can choose the wrong order."], "caution": "The crystal's structure or ground state is in some doubt; see the notes after the results.", "structure": {"cell": {"a": 12.455, "b": 3.465, "c": 5.883, "beta": 116.81}, "sites": [["Co", "2a", 0, 0, 0], ["V", "4i", 0.2589, 0, 0.2915], ["S", "4i", 0.117, 0, 0.4502], ["S", "4i", 0.3641, 0, 0.0228]], "relaxed_in": "r²SCAN", "starting_structure": "a calculated one from the Materials Project"}, "values": {"resistivity_300K_microohm_cm": null}, "ground_state": {"method": "r²SCAN", "program": "dft", "energy_above_hull_meV_per_atom": 30, "magnetic_order": "ferrimagnetic"}, "notes_on_the_results": {"notes": ["No value is given. The ground state has moments, which a run in PBEsol didn't keep, and this calculation is of the crystal without them.", "The run for the linear response has 9.7 times as many states at the Fermi level as the ground state's, so its coupling could be that of another state. Relaxed again, its volume is 11.4% smaller, its cell's proportions change by 6% and its atoms move by up to 0.13 Å. The run's numbers follow all the same. They may be far off.", "By the Boltzmann equation, phonons give a perfect crystal 77.9 μΩ cm at 300 K, as the inverse of its mean conductivity. Its principal values are 59.7 at 16° to c, 82.9 along b and 103 at 10° to a.", "Carriers, in r²SCAN: a plasma energy of 2.49 eV, 0.57 states per eV per atom at the Fermi level, and a root mean square speed of 0.25 × 10⁶ m/s. The plasma energy is a root mean square over directions. Its principal values are 2.23 at 7° to a, 2.50 along b and 2.73 at 19° to c.", "Scattering: λ = 0.45, and λ_tr = 0.46 with each collision counted by how much it turns the current. Half of λ_tr comes from phonons under 23.3 meV. The lifetime, by Drude's formula, is 10.1 fs.", "In μΩ cm, the resistivity is 1207 λ_tr over the square of the plasma energy in eV, times 0.91 for how fully 300 K excites the phonons, and times 0.96 for the rest: the current favours the states that scatter least, and the bands change within kT of the Fermi level. With only the temperature and the phonons' excitation changed, as in Ziman's formula, it rises by 0.395% per K at 300 K, and falls to 8.21 μΩ cm at 77 K, where that formula errs high. Half of the resistivity at 77 K comes from phonons under 18.1 meV.", "The mean free path, weighted by the current, is 2.81 nm. That is so short that a real crystal's resistivity would begin to saturate, below this value. A square wire 8 nm wide along the best of three directions at right angles would have 80.5 μΩ cm, if its walls scatter every electron diffusely. Wires in other directions may differ: in our two tests on cubic metals, they gave up to 7% more in NiAl, and about twice as much in ReO₃.", "By Drude's formula, the resistivity is scaled from the plasma energy on the Fermi surface's mesh to the converged one. The mean free path isn't scaled, and its change with the mesh isn't given. With an eighth of the points on the mesh for the Fermi surface, the resistivity comes out within 1%, and the wire's differs by under 1%. The full mesh's density of states is within 3% of the converged one. The phonons' own mesh wasn't refined. At q = (0, 0, 0.5), q = (0.5, 0.5, 0) and q = (1, 0, −0.5) in the reciprocal axes of the cell that is given, where a distortion would double the primitive cell, the phonons are merely interpolated, so an instability there could be missed.", "The remaining notes are on the crystal's structure and ground state.", "The ground state's bands, in r²SCAN, touch or overlap only slightly, and that functional can close a real gap."]}, "run_times": {"this_property": ["r²SCAN single point (7 atoms, 80 k-points): 8 s on 4 vCPUs (Intel Xeon).", "r²SCAN single point (7 atoms, 960 k-points): 7 s on 16 vCPUs (AMD EPYC).", "r²SCAN relaxation, 2 runs (7 atoms, 384 k-points): 6 s (2 steps) and 8 s (7 steps) on 16 vCPUs (AMD EPYC).", "r²SCAN DFPT electron–phonon coupling with its ground state, Boltzmann resistivity and Eliashberg equations (7 atoms, 432 k-points, 16-point q-mesh, 8,192-point fine k- and q-mesh): 60 min on 60 vCPUs (Intel Xeon).", "Together these used 60 vCPU-hours."]}}